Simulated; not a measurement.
{"formula": "Sr2YFe2AlO7", "space_group": "Ima2", "property": "magnetic ground state among collinear orders", "method": {"name": "r²SCAN+U (U = 2.5 eV on Fe)", "program": "dft", "known_error": "On oxides and halides with a U in our tests, it told rightly whether a magnet has a net moment or is an antiferromagnet in 158 of 184, missed measured ordered moments by 0.3 μB on average, and gave an order to 10 of 11 that really have none. Its competing phases and elements may have used any of our builds. Put on one zero, their energies agreed within 0.13 meV per atom in nine of ten, but about one magnetic run in fifty ended in another state."}, "notes": ["The moments are spins alone, and a site's is that within a sphere whose radius is about 0.4 of its atom's shortest bond.", "A label such as O2 counts that element's sites, in the structure's order.", "In our tests on oxides, the gap in r²SCAN with a U missed measured ones by 0.5 eV on average, and was about as often too wide as too narrow."], "caution": "Some of these results are doubtful; see the notes after them.", "structure": {"cell": {"a": 21.856, "b": 5.763, "c": 5.529}, "sites": [["Sr", "8c", 0.1558, 0.0207, 0], ["Y", "4a", 0, 0, 0.0243], ["Fe", "8c", 0.0812, 0.5049, 1.0072], ["Al", "4b", 0.25, 0.5719, 0.0086], ["O", "4b", 0.25, 0.6803, 0.3119], ["O", "8c", 0.063, 0.2017, 0.7775], ["O", "8c", 0.0724, 0.7037, 0.7208], ["O", "8c", 0.1806, 0.0693, 0.4604]], "relaxed_in": "r²SCAN+U (U = 2.5 eV on Fe)", "starting_structure": "a calculated one from the Materials Project"}, "values": {"magnetic_order": "antiferromagnetic", "kind_of_order_is_decided_in_this_method": true, "net_moment_μB_per_formula_unit": 0.0, "site_moments_μB": {"Fe": [3.28, -3.28], "O2": [0.03, -0.03]}, "list_of_orders": [{"order": "spins opposed in all of the Fe–Fe pairs at 3.56 Å, all at 3.97 Å, all at 4.04 Å and all at 7.35 Å", "energy_meV_per_magnetic_atom": -50}, {"order": "the ground state's order (spins opposed in none of the Fe–Fe pairs at 3.56 Å, all at 3.97 Å, all at 4.04 Å and all at 7.35 Å)", "energy_meV_per_magnetic_atom": -50}, {"order": "spins opposed in all of the Fe–Fe pairs at 3.56 Å, all at 3.97 Å, all at 4.04 Å and none at 7.35 Å", "energy_meV_per_magnetic_atom": -50}, {"order": "spins opposed in none of the Fe–Fe pairs at 3.56 Å, all at 3.97 Å, all at 4.04 Å and none at 7.35 Å", "energy_meV_per_magnetic_atom": -50}, {"order": "parallel spins", "energy_meV_per_magnetic_atom": 0}]}, "ground_state": {"method": "r²SCAN+U", "program": "dft", "energy_above_hull_meV_per_atom": 62}, "notes_on_the_results": {"notes": ["By their coarse meshes of k-points, the list's energies can be several meV off.", "In a separate calculation of its elastic constants at 0 K, a strain lowered the structure's energy, so it came out mechanically unstable. These values are for it undistorted.", "The lowest calculated mixture of competing phases rests on the fitted energy of Fe, with which that metal's compounds are usually off by 0.1 eV for each of its atoms, and seldom by over 0.3. Alloys and other metal-rich compounds of Fe are left out in r²SCAN+U, and one of them might lower the mixture.", "Spins are parallel out to 3.55 Å, and opposed in all of the Fe–Fe pairs at 3.95 Å and in all at 4.03 Å. The pairs that O bridges at over 140° are Fe–O–Fe at 3.95 Å (158°) and 4.03 Å (153°), all opposed.", "This is the lowest state found from 14 collinear starts. The list's distances and energies, per Fe, are from rougher runs with fewer k-points, on the structure relaxed from parallel spins. With the two compared states relaxed and with the full k-points, this state lies 52 meV per Fe below parallel spins. The order that is lowest in the list has no final run to set against this one, so the pattern of the opposed spins is in doubt. The list leaves out further states, from −35 up.", "The electrons with a U may settle in several states, and this is the lowest that a search found in this cell."]}}